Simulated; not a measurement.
{"formula": "AgTe2", "space_group": "Pnnm", "property": "optical response and colour of a metal", "method": {"name": "r²SCAN+rVV10", "program": "dft", "known_error": "In our tests on 21 metals, its reflectance near 633 nm missed the measured one by 4 percentage points in the median, but by 19 to 28 in copper, TiN and AuAl₂, and in an earlier test by 38 in VN."}, "notes": ["The spectrum is that of independent particles, without local fields or spin–orbit coupling. The free electrons' damping isn't calculated, but taken as 0.1 eV. The transitions between bands are smeared by 0.1 eV, and their lifetimes, which would smooth peaks and dips, are left out.", "A reflectance is a flat surface's at normal incidence, and the colour is that of its mirror reflection in daylight. They and ε are means over polarisations. The film is free-standing and has that mean ε, and the sunlight is AM1.5G. The sphere is far smaller than the wavelength, and a value for a range is a mean over photon energy. The dip is the lowest clear local minimum from 390 to 750 nm, and its place is only rough.", "r²SCAN+rVV10 puts the filled d bands of Ag too high, so any transitions from them begin too low, in a true metal by some tenths of an eV.", "The lowest plasmon is taken as the first energy at which ε₁ rises through zero with an ε₂ under 2, or under 5 if that zero is sharp. The strongest peak of energy loss can lie far higher. Over 8 eV ε₁ often grazes zero, so the plasmon can be many eV wide, and another zero could have counted. Its energy hasn't been tested against measurement."], "values": {"unscreened_plasma_energy_of_free_electrons_eV": 4.41, "least_unscreened_plasma_energy_over_polarisations_eV": 3.92, "polarisation_of_plasmon_and_onset": "along a", "lowest_plasmon_eV": 13.99, "interband_onset_eV": null, "reflectance_percent": {"450 nm": 40, "550 nm": 37, "633 nm": 34, "650 nm": 34}, "permittivity_at_633_nm": {"ε1": 5.1, "ε2": 8.9}, "dip_in_reflectance": {"wavelength_nm": 720, "reflectance_percent": 33}, "interband_ε2": {"0.5 eV": 14, "0.75 eV": 17, "1 eV": 9.6, "1.25 eV": 6.0, "1.5 eV": 5.8, "2 eV": 8.8, "3 eV": 6.5, "5 eV": 8.0}, "colour_CIELAB": {"L*": 67, "a*": -2, "b*": -2, "C*": 3}, "sunlight_absorbed_by_an_opaque_piece_percent": 54, "daylight_through_a_10_nm_film_percent": 40, "width_of_hyperbolic_range_eV": 0.0, "absorption_of_a_small_sphere_in_water_um2_per_um3": {"400 to 700 nm": 20, "700 to 1350 nm": 14}, "mean_interband_ε2_from_800_to_2500_nm": 11}, "structure": {"cell": {"a": 5.741, "b": 7.084, "c": 4.24}, "sites": [["Ag", "2a", 0, 0, 0], ["Te", "4g", 0.1857, 0.3819, 0]], "relaxed_in": "r²SCAN+rVV10", "starting_structure": "a calculated one from the Alexandria database"}, "ground_state": {"method": "r²SCAN+rVV10", "program": "dft", "energy_above_hull_meV_per_atom": 12, "magnetic_order": "none"}, "notes_on_the_results": {"notes": ["The free electrons' plasma energy is 4.41 eV (4.8 along a, 3.9 along b and 4.4 along c). The plasmon is given for light polarised along a, where the crystal conducts best. That polarisation's ε₁ first rises through zero at 1.34 eV, but with an ε₂ of 6.7 that is too damped to count as a plasmon. The lowest zero that is sharp, or has little loss, is the plasmon at 13.99 eV.", "Up to 8 eV, the mean ε₂ of the transitions between bands has local peaks of 17 at 0.7 eV, 11 at 2.6 eV, 9.0 at 4.0 eV and 8.5 at 5.2 eV. For light polarised along a, the ε₂ of the transitions between bands is already over 1 at 0.3 eV, the lowest energy that is looked at, so no onset is given. A clear window, in which it stays under 1 just above the plasmon, is looked for only where the plasmon lies under 5 eV.", "At 633 nm, by axis, ε is 9.4 + 9.8i along a, 3.9 + 11i along b and 2.1 + 5.8i along c. Depending on the polarisation, it reflects 37% along a, 39% along b and 28% along c, a contrast of 11 points.", "Between 0.5 and 5 eV, a small sphere of it in water absorbs with its most prominent peak at 3.07 eV, where its cross-section for each volume is 31 μm² per μm³ and ε is −1.7 + 8.1i for the polarisation that absorbs most. By 5 eV that cross-section has risen further, to 38. The sphere's plasmon needs ε₁ near −3.5 and a small ε₂.", "From 5.00 eV to 6.55 eV, ε₁ is negative for one polarisation and positive for another, and that is the widest of several such stretches. But to count as hyperbolic it has to be larger in size than ε₂ in both, and no such range is 0.05 eV wide. Within that stretch it comes nearest at 5.40 eV, where ε is −2.5 + 7.1i along a, 0.47 + 8.9i along b and 2.8 + 6.4i along c."]}, "run_times": {"this_property": ["r²SCAN+rVV10 single point with independent-particle optics (6 atoms, 320 k-points, 80-point k-mesh for the optics, 100 bands, k·p interpolation between the k-points): 65 s on 4 vCPUs (AMD EPYC)."]}}